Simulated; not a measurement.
{"material": "amorphous P₁₂Se₈₈", "family": "infrared chalcogenide glasses", "design": {"base": "Se", "second": "P", "second_percent": 12, "third": null, "third_percent": 0, "fourth": null, "fourth_percent": 0}, "nominal_atomic_percent": {"P": 12.0, "Se": 88.0}, "method": "One cell of this glass, which learned potentials quenched from the melt and DFT then relaxed. One cell's values scatter about the glass's. The melts were cooled under a load, which was chosen to bring six trial glasses near their measured densities. So fast a quench leaves more disorder than a real glass has, and the composition may really crystallise or unmix. VASP then calculated the cells in r²SCAN+rVV10 at one k-point, without spin. A cell counts as relaxed if no force is over 0.15 eV/Å. A learned potential proposes how the ions follow a strain or a field, and directions in which it slides are pinned. That can leave one cell's modulus a fifth too high. The moduli are Voigt's averages, an upper bound. Neighbours are counted within 0.4 Å of the sum of their covalent radii but not across four-membered rings, and their means are over the atoms. The mean bond length averages each kind of bond's median. The formation energy is from the elements' crystals and molecules, whose runs had their own cutoff and k-meshes, with no correction. The electrons' responses are plain r²SCAN's. The spectrum is of independent electrons on a finer mesh, with the empty bands raised by HSE06's shift. Tauc's line is fitted where α is 100,000 to 400,000 per cm. The index is at 1550 nm, from that spectrum alone. The index leaves out the defects' absorption, below the Tauc gap or under 0.25 eV in r²SCAN. A nearly gapless cell's index can be a fifth from the others'.", "check_against_measurements": {"summary": "Against measurements on chalcogenide films and glasses, this method's mean error, and its root-mean-square error in a change, were: density 3% low and 4% (32 cases, and 1 with no value); Young's modulus 14% low and 20% (32 cases); index 7% high and 11% (18 cases); dielectric constant κ 4% high and 24% (8 cases, and 2 with no value); Tauc gap 22% low and 29% (27 cases). Over amorphous materials of all sorts, they were 1% high and 2% for 50 bond lengths, and 1% high and 13% for 53 coordination numbers. Between like materials the Tauc gap did no better than predicting no change. There were too few cases to judge dielectric constant κ. No formation energy or thermal conductivity was compared.", "properties": {"density": {"bar": "met", "least_change_taken_as_resolved": "10%"}, "Young's modulus": {"bar": "missed, with an error in a change of 20%, against a bar of 13% and 44% for predicting no change", "least_change_taken_as_resolved": "22%"}, "refractive index": {"bar": "missed, with an error in a change of 11%, against a bar of 3.5% and 22% for predicting no change", "least_change_taken_as_resolved": "13%"}, "mean bond length": {"bar": "missed, with an error in a change of 2.7% among films, against a bar of 2% and 22% for predicting no change", "least_change_taken_as_resolved": "4%"}, "mean coordination number": {"bar": "missed, with an error in a change of 13% (15% among films), against a bar of 10% and 69% for predicting no change", "least_change_taken_as_resolved": "17%"}}, "failed": {"Tauc gap, between like materials": "an error in a change of 29%, against a bar of 9% and 24% for predicting no change"}}, "atoms_in_the_cell": {"P": 12, "Se": 88}, "density_g_per_cm3": 4.044, "youngs_modulus_gpa": 12.1, "mean_coordination": 2.12, "mean_bond_length_angstrom": 2.333, "formation_energy_ev_per_atom": 0.069, "static_dielectric_constant": 8.951, "refractive_index": 2.684, "tauc_gap_ev": 1.509, "bulk_modulus_gpa": 11.1, "shear_modulus_gpa": 4.589, "electronic_dielectric_constant": 6.976, "hse06_gap_between_levels_at_gamma_ev": 1.562, "failures": [], "structure_from_the_learned_potential": {"cubic_cell_side_angstrom": 14.504, "positions_angstrom": {"P": [[11.741, 4.741, 5.046], [9.266, 1.361, 0.057], [2.453, 3.266, 14.48], [2.259, 8.664, 2.664], [12.603, 3.791, 14.145], [3.651, 1.468, 7.426], [13.543, 4.986, 7.96], [6.724, 6.318, 10.999], [7.365, 11.197, 13.0], [9.943, 11.642, 3.158], [6.781, 14.474, 12.523], [0.007, 9.098, 8.565]], "Se": [[12.646, 8.77, 7.27], [7.923, 1.946, 12.836], [12.199, 2.629, 4.246], [5.626, 4.652, 12.131], [3.519, 10.555, 8.863], [4.997, 3.009, 4.674], [4.261, 3.557, 6.82], [8.557, 0.181, 9.404], [4.366, 6.872, 5.02], [2.467, 8.251, 0.597], [11.937, 10.96, 4.023], [11.429, 1.261, 5.967], [7.231, 10.963, 8.095], [9.511, 5.004, 4.486], [3.014, 1.526, 9.405], [13.844, 9.241, 14.195], [8.239, 2.911, 6.87], [11.784, 11.057, 11.733], [6.599, 6.882, 0.09], [2.333, 11.934, 4.35], [9.19, 8.511, 4.355], [3.292, 7.237, 10.246], [13.449, 12.552, 10.903], [6.23, 0.361, 10.392], [8.728, 5.654, 11.862], [8.816, 9.569, 13.139], [2.242, 12.373, 8.135], [2.314, 6.71, 3.893], [0.906, 11.64, 11.881], [13.102, 13.054, 3.844], [5.35, 0.024, 7.098], [2.959, 3.077, 3.444], [14.105, 7.582, 10.232], [3.693, 4.381, 1.536], [10.111, 7.253, 10.748], [1.254, 12.608, 1.202], [6.187, 7.47, 7.755], [3.607, 1.523, 13.637], [13.544, 13.536, 1.658], [9.493, 3.039, 1.558], [11.569, 12.488, 7.238], [11.376, 4.56, 7.267], [0.396, 3.993, 6.461], [8.219, 8.753, 7.815], [0.176, 1.617, 6.93], [8.678, 9.043, 10.63], [11.3, 13.852, 9.04], [11.157, 10.319, 8.207], [0.231, 9.578, 3.284], [13.772, 3.467, 9.68], [5.161, 10.689, 7.122], [9.861, 6.692, 2.939], [5.993, 6.039, 3.575], [12.797, 5.562, 12.692], [5.856, 0.001, 4.715], [13.519, 7.631, 3.143], [1.892, 4.395, 12.799], [4.24, 11.995, 14.283], [6.605, 12.31, 4.349], [5.715, 10.877, 11.441], [1.084, 11.459, 6.323], [9.108, 1.116, 5.658], [8.548, 12.95, 12.32], [4.091, 10.048, 12.968], [13.985, 4.385, 1.381], [1.464, 13.293, 13.482], [4.48, 6.125, 13.578], [1.375, 7.903, 7.118], [7.985, 0.191, 1.595], [3.709, 10.158, 3.649], [6.426, 11.415, 0.548], [9.017, 2.407, 9.074], [11.941, 4.236, 10.915], [0.713, 2.391, 1.215], [11.074, 0.571, 13.854], [4.358, 0.525, 1.114], [6.102, 7.91, 2.065], [12.277, 11.026, 13.995], [10.203, 12.891, 1.454], [8.881, 12.241, 5.083], [6.202, 1.846, 1.691], [12.638, 7.633, 0.831], [1.388, 8.115, 11.57], [2.194, 6.185, 8.537], [6.859, 5.515, 8.846], [10.55, 4.661, 0.237], [8.79, 9.843, 2.468], [2.043, 0.835, 5.846]]}}, "structure_relaxed_by_dft": {"cubic_cell_side_angstrom": 14.432, "positions_angstrom": {"P": [[11.703, 4.631, 4.863], [9.146, 1.263, 14.381], [2.434, 3.234, 14.325], [2.201, 8.563, 2.931], [12.602, 3.726, 13.9], [3.662, 1.569, 7.346], [13.505, 4.973, 7.708], [6.733, 6.39, 10.877], [7.444, 10.97, 12.922], [9.856, 11.579, 3.162], [6.648, 14.127, 12.392], [14.392, 9.272, 8.615]], "Se": [[12.469, 8.998, 7.389], [7.693, 1.747, 12.73], [12.119, 2.48, 4.093], [5.692, 4.664, 11.982], [3.439, 10.646, 8.89], [4.99, 2.997, 4.557], [4.261, 3.649, 6.687], [8.664, 0.222, 9.311], [4.362, 6.828, 5.037], [2.602, 8.217, 0.892], [11.847, 10.918, 4.051], [11.299, 1.19, 5.836], [7.189, 11.225, 8.249], [9.488, 4.871, 4.288], [2.906, 1.706, 9.278], [13.875, 8.957, 14.321], [8.171, 3.02, 6.751], [11.727, 10.855, 12.034], [6.618, 6.654, 0.115], [2.295, 11.899, 4.495], [9.386, 8.286, 4.287], [3.294, 7.113, 10.045], [13.507, 12.134, 11.007], [5.9, 0.106, 10.41], [8.732, 5.596, 11.594], [8.861, 9.3, 13.079], [2.208, 12.502, 8.21], [2.215, 6.561, 4.046], [0.976, 11.33, 12.058], [12.96, 13.062, 3.886], [5.443, 0.201, 7.113], [2.926, 3.034, 3.347], [14.032, 7.639, 10.178], [3.651, 4.391, 1.447], [10.14, 7.183, 10.447], [1.235, 12.625, 1.31], [6.085, 7.816, 7.751], [3.626, 1.528, 13.472], [13.466, 13.594, 1.728], [9.453, 2.984, 1.38], [11.533, 12.727, 7.371], [11.316, 4.477, 7.074], [0.4, 3.967, 6.207], [8.155, 9.063, 7.723], [0.223, 1.578, 6.706], [8.76, 9.022, 10.538], [11.134, 14.067, 9.214], [11.04, 10.577, 8.383], [0.13, 9.492, 3.38], [13.767, 3.508, 9.461], [5.126, 10.925, 7.212], [9.918, 6.548, 2.726], [5.924, 5.979, 3.544], [12.745, 5.532, 12.476], [5.776, 14.431, 4.701], [13.409, 7.507, 3.344], [1.852, 4.357, 12.647], [4.357, 11.791, 14.336], [6.554, 12.211, 4.414], [5.705, 10.597, 11.489], [0.947, 11.628, 6.425], [8.938, 1.16, 5.618], [8.567, 12.684, 12.097], [4.154, 9.794, 13.113], [13.906, 4.324, 1.255], [1.508, 13.169, 13.511], [4.477, 6.046, 13.459], [1.272, 8.148, 7.021], [7.926, 0.163, 1.621], [3.612, 9.986, 4.123], [6.583, 11.286, 0.573], [8.735, 2.502, 9.069], [11.895, 4.208, 10.691], [0.708, 2.311, 1.12], [10.946, 0.468, 13.634], [4.313, 0.502, 1.05], [6.178, 7.829, 2.014], [12.384, 10.82, 14.238], [10.089, 12.765, 1.404], [8.845, 12.292, 5.075], [6.151, 1.816, 1.674], [12.578, 7.397, 0.991], [1.491, 8.134, 11.407], [2.033, 6.307, 8.291], [6.775, 5.776, 8.666], [10.51, 4.553, 14.412], [8.668, 9.758, 2.594], [2.131, 0.86, 5.677]]}}, "run_times": ["melt and quench on a learned NEP in LAMMPS, and an anneal on PET-MAD-S 1.6, 6 runs (100 atoms): 670 to 850 s each on 4 vCPUs (AMD EPYC, Intel Xeon).", "r²SCAN+rVV10 relaxation in VASP, 6 runs (100 atoms): 562 to 2,171 s each on 16 vCPUs (AMD EPYC, Intel Xeon).", "r²SCAN response to a field in VASP, 3 runs (100 atoms): 1,167 to 2,875 s each on 16 vCPUs (AMD EPYC, Intel Xeon).", "r²SCAN+rVV10 force constants in VASP, 3 runs (100 atoms): 507 to 814 s each on 16 vCPUs (AMD EPYC, Intel Xeon).", "r²SCAN+rVV10 elastic constants in VASP, 6 runs (100 atoms): 789 to 1,427 s each on 16 vCPUs (AMD EPYC, Intel Xeon).", "HSE06 levels in VASP, 4 runs (100 atoms): 198 to 231 s each on 16 vCPUs (AMD EPYC, Intel Xeon).", "r²SCAN optical spectrum in VASP, 4 runs (100 atoms): 584 to 951 s each on 16 vCPUs (AMD EPYC, Intel Xeon).", "r²SCAN response to a field in VASP, with no result: 139 s on 16 vCPUs (AMD EPYC)."]}